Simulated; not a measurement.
{"material": "ZnO with Na on 25% of the cation sites and Ga on 25% of the cation sites, stress-free", "wanted": "its permittivity, stiffness and piezoelectric constants", "series": ["ZnO with 12 Na on cation sites and 12 X on cation sites, in a cell of 48 formula units, stress-free: the element X changes", "ZnO with n Na on cation sites and n Ga on cation sites, in a cell of 48 formula units, stress-free: the number n changes"], "method": "Plane-wave PAW DFT in our DFT code, at 0 K, in a neutral periodic cell of 48 formula units, Zn24Na12Ga12O48, with a smooth cutoff centred at 570 eV (510 in HSE06). Structures were searched with the learned potential PET-MAD, and relaxed on the forces of r²SCAN+rVV10. The cations are in one fixed quasi-random arrangement. The cell's a and c are relaxed, and it keeps its hexagonal shape. Values in r²SCAN, PBEsol, LDA and HSE06 are each relaxed again in that functional, on its own lattice. Gaps are between the last filled and the first empty level on four k-points that include Γ, after a search for lower electronic states. Optical permittivities and Born charges are by perturbation theory, on k-points that our DFT code refines. The ions' harmonic response, the stiffness and the Berry phases are by finite differences on a shifted 2×2×2 k-mesh, and in HSE06 on those four points.", "definitions": "Permittivities are relative and at fixed strain, stiffnesses are at fixed field, and piezoelectric constants are the proper ones. All are those of one domain, with no part from moving walls, hopping defects or a change of phase. Axis 3 is c, from a cation to the anion that it bonds along c, and the tensors are averaged about it. d33f = e33/C33 and e31f = e31 − e33·C13/C33 are a clamped film's, kt² = e33²/(e33² + ε₀·ε33·C33), and the sound speed is the longitudinal one at open circuit. The effective polar frequency is that at which one vibration with all the Born charges' strength would give the ions' part of the permittivity. The shifts are means along axis 3, for a field or a strain along it, and linearity is tested only there. Coordinations are Hoppe's effective ones.", "known_errors": ["Mean errors of r²SCAN+rVV10 against measurements at room temperature, with marks that were set beforehand: undoped wurtzites' stiffness, 5% on 15 values (mark 10%); undoped wurtzites' piezoelectric constants, 17% on 6 values (mark 20%); undoped wurtzites' static permittivity, 8% on 5 values (mark 15%); d33 in wurtzite alloys other than AlScN, 57% on 4 values (mark 30%), which misses; their gain in d33, 37% on 6 changes with doping (mark 50%); wurtzites' optical permittivity, 12% on 11 values (mark 10%) and 37% on 5 changes with doping (mark 50%), which misses.", "For ZnO and its alloys alone, the sizes were off by these amounts: static permittivity +12 to +18% (2 values); constants e +9 to +43% (3 values); constants d +71 to +122% (2 values); stiffness −19 to +14% (5 values); optical permittivity +13 to +20% (7 values).", "Most alloys' measured values are films' or resonators', and laboratories differ by up to about half, so that error may not all be the method's. Strained films, GaN's piezoelectric constants and hosts other than AlN, GaN and ZnO weren't checked against measurements.", "Against denser k-meshes, in three alloys, the semilocal permittivities, stiffnesses and e33 moved by 0.2% at most, and the shears' e by under 2%.", "In 8 polar cells VASP, along our DFT code's patterns of shifts, differed on average by 12.6% in the ions' part of ε33, 1.2% in e33 and 0.3% in C33.", "In 12 nitride alloys, the standard deviation between two or three quasi-random arrangements was 0 to 8% in e33, 1 to 12% in d33f and 0 to 5% in ε33."], "doubts": ["Some of these results are doubtful; see the notes after them."], "phases": {"wurtzite": {"static_permittivity_33": {"r²SCAN+rVV10": 9.18, "r²SCAN": 9.29, "HSE06": 8.85}, "static_permittivity_11": {"r²SCAN+rVV10": 8.92, "r²SCAN": 9.09, "HSE06": 9.25}, "optical_permittivity_33": {"r²SCAN+rVV10": 3.95, "r²SCAN": 3.91, "HSE06": 3.38}, "optical_permittivity_11": {"r²SCAN+rVV10": 3.89, "r²SCAN": 3.84, "HSE06": 3.34}, "e33_C_per_m2": {"r²SCAN+rVV10": 1.24, "r²SCAN": 1.19, "HSE06": 1.13}, "e31_C_per_m2": {"r²SCAN+rVV10": -0.55, "r²SCAN": -0.49, "HSE06": -0.37}, "e15_C_per_m2": {"r²SCAN+rVV10": -0.46, "r²SCAN": -0.4, "HSE06": -0.3}, "d33_pm_per_V": {"r²SCAN+rVV10": 17.4, "r²SCAN": 15.6, "HSE06": 12.9}, "d31_pm_per_V": {"r²SCAN+rVV10": -8.3, "r²SCAN": -7.3, "HSE06": -5.7}, "d15_pm_per_V": {"r²SCAN+rVV10": -13.8, "r²SCAN": -11.7, "HSE06": -8.1}, "d33f_pm_per_V": {"r²SCAN+rVV10": 8.14, "r²SCAN": 7.82, "HSE06": 7.44}, "e31f_C_per_m2": {"r²SCAN+rVV10": -1.24, "r²SCAN": -1.12, "HSE06": -0.9}, "thickness_coupling_kt2_percent": {"r²SCAN+rVV10": 11.1, "r²SCAN": 10.2, "HSE06": 9.7}, "C33_GPa": {"r²SCAN+rVV10": 153, "r²SCAN": 152, "HSE06": 151}, "C11_GPa": {"r²SCAN+rVV10": 153, "r²SCAN": 152, "HSE06": 150}, "C12_GPa": {"r²SCAN+rVV10": 90, "r²SCAN": 87, "HSE06": 79}, "C13_GPa": {"r²SCAN+rVV10": 85, "r²SCAN": 81, "HSE06": 73}, "C44_GPa": {"r²SCAN+rVV10": 33, "r²SCAN": 34, "HSE06": 37}, "sound_speed_along_c_km_per_s": {"r²SCAN+rVV10": 5.96, "r²SCAN": 5.94, "HSE06": 5.95}, "gap_eV": {"r²SCAN+rVV10": 0.57, "r²SCAN": 0.58, "PBEsol": 0.17, "LDA": 0.25, "HSE06": 1.6}, "lattice_constants_A": {"r²SCAN+rVV10": [3.299, 5.23], "r²SCAN": [3.311, 5.249], "PBEsol": [3.31, 5.259], "LDA": [3.263, 5.19], "HSE06": [3.324, 5.265]}, "no_value": {"PBEsol": "Its gap is under 0.3 eV, so no response was calculated.", "LDA": "Its gap is under 0.3 eV, so no response was calculated."}, "what_explains_them_in_r²SCAN+rVV10": {"c_over_a": 1.586, "mean_u": 0.3831, "least_and_most_buckling_of_a_column_A": [0.39, 0.77], "volume_per_cation_site_A3": 24.64, "density_g_per_cm3": 4.843, "by_element": {"Zn": {"coordination": 3.8, "bond_A": 1.963, "bader_charge_e": 1.28, "born_charge_11_33_e": [2.02, 2.08], "shift_against_O_pm_per_MV_per_cm": 0.43, "shift_against_O_pm_per_percent_of_strain": 1.27}, "Na": {"coordination": 4.0, "bond_A": 2.204, "bader_charge_e": 0.86, "born_charge_11_33_e": [1.0, 1.04], "shift_against_O_pm_per_MV_per_cm": 0.19, "shift_against_O_pm_per_percent_of_strain": 2.21}, "Ga": {"coordination": 3.7, "bond_A": 1.853, "bader_charge_e": 1.89, "born_charge_11_33_e": [2.71, 2.74], "shift_against_O_pm_per_MV_per_cm": 0.34, "shift_against_O_pm_per_percent_of_strain": 0.92}, "O": {"coordination": 3.3, "bond_A": 1.945, "bader_charge_e": -1.33, "born_charge_11_33_e": [-1.94, -1.99]}}, "largest_shear_stress_that_the_held_shape_leaves_GPa": 0.5, "effective_polar_frequency_11_33_per_cm": [353, 354], "ions'_part_of_the_permittivity_33": {"linear": 5.23, "between fields of ±1 MV/cm": 5.23}, "with_the_ions_clamped": {"e33_C_per_m2": -0.45, "C33_GPa": 278}, "ions'_part_of_e33_C_per_m2": {"linear": 1.69, "between strains of ±0.5%": 1.69}}}}, "changes": {"from": "ZnO, stress-free", "the wurtzite phase's static permittivity along c": {"r²SCAN+rVV10": -0.34, "r²SCAN": -0.36, "HSE06": -0.19, "methods_agree_on_the_sign": "yes"}, "the wurtzite phase's e33, in C/m²": {"r²SCAN+rVV10": -0.09, "r²SCAN": -0.07, "HSE06": -0.03, "methods_agree_on_the_sign": "yes"}, "the wurtzite phase's d33 with its plane clamped, in pm/V": {"r²SCAN+rVV10": 2.19, "r²SCAN": 2.11, "HSE06": 2.14, "methods_agree_on_the_sign": "yes"}, "the wurtzite phase's thickness coupling kt², in %": {"r²SCAN+rVV10": 2.5, "r²SCAN": 2.4, "HSE06": 2.6, "methods_agree_on_the_sign": "yes"}, "the wurtzite phase's C33, in GPa": {"r²SCAN+rVV10": -70, "r²SCAN": -69, "HSE06": -68, "methods_agree_on_the_sign": "yes"}}, "r²SCAN+rVV10_structure_of_the_wurtzite_phase": {"cell_A": [[9.896, 0.0, 0.0], [0.0, 11.427, 0.0], [0.0, 0.0, 10.46]], "fractional_positions": {"Zn": "0.9957 0.9960 0.9955; 0.1757 0.2447 0.9917; 0.0012 0.0042 0.4906; 0.1643 0.2524 0.4982; 0.0028 0.1673 0.7457; 0.1618 0.4159 0.7441; 0.9904 0.6658 0.2536; 0.9984 0.4988 0.5113; 0.9959 0.6647 0.7514; 0.3275 0.1665 0.2434; 0.4967 0.4112 0.2514; 0.4953 0.2489 0.5037; 0.5049 0.9315 0.2525; 0.5035 0.9159 0.7547; 0.8412 0.2479 0.9919; 0.6648 0.0029 0.5021; 0.8388 0.2441 0.5078; 0.6686 0.1662 0.7506; 0.8307 0.4127 0.7492; 0.6706 0.4980 0.0033; 0.8304 0.9190 0.2623; 0.6632 0.4936 0.5124; 0.8315 0.7528 0.5020; 0.6738 0.6694 0.7563", "Na": "0.0044 0.1657 0.2356; 0.1627 0.4194 0.2469; 0.1610 0.9187 0.2249; 0.1651 0.9183 0.7527; 0.3398 0.0020 0.9872; 0.3285 0.0034 0.4795; 0.3422 0.1666 0.7334; 0.5031 0.4214 0.7621; 0.3257 0.4864 0.0080; 0.3334 0.6743 0.7559; 0.6790 0.0009 0.0010; 0.8357 0.7554 0.0034", "Ga": "0.9985 0.4946 0.9964; 0.1691 0.7430 0.0087; 0.1490 0.7551 0.5049; 0.5089 0.2528 0.0015; 0.4988 0.7440 0.0003; 0.3355 0.6640 0.2540; 0.3288 0.4922 0.5062; 0.5028 0.7544 0.5066; 0.6712 0.1701 0.2533; 0.8276 0.4192 0.2531; 0.6629 0.6650 0.2594; 0.8387 0.9232 0.7396", "O": "0.9677 0.9896 0.1741; 0.1852 0.2512 0.1717; 0.9992 0.1700 0.4461; 0.1670 0.4315 0.4531; 0.9810 0.0082 0.6774; 0.1505 0.2584 0.6834; 0.0023 0.1657 0.9382; 0.1389 0.4117 0.9346; 0.9681 0.5037 0.1776; 0.1702 0.7172 0.1916; 0.9978 0.6644 0.4421; 0.1421 0.8967 0.4354; 0.9906 0.5022 0.6959; 0.1471 0.7374 0.6738; 0.0231 0.6507 0.9467; 0.1538 0.8932 0.9685; 0.3514 0.0062 0.2026; 0.5198 0.2502 0.1905; 0.3333 0.1973 0.4280; 0.4930 0.4313 0.4441; 0.3541 0.9825 0.6853; 0.5317 0.2539 0.6756; 0.3545 0.1911 0.9433; 0.5176 0.4089 0.9754; 0.3518 0.5132 0.2180; 0.5027 0.7375 0.1943; 0.3345 0.6754 0.4415; 0.5234 0.8964 0.4335; 0.3203 0.4980 0.6773; 0.5223 0.7488 0.6770; 0.3338 0.6765 0.9711; 0.5166 0.8877 0.9394; 0.6704 0.0151 0.2126; 0.8099 0.2694 0.1894; 0.6710 0.1706 0.4317; 0.8321 0.4202 0.4313; 0.6781 0.9979 0.6902; 0.8348 0.2523 0.6936; 0.6678 0.1852 0.9416; 0.8388 0.4233 0.9457; 0.6724 0.5077 0.2077; 0.8164 0.7433 0.2180; 0.6534 0.6652 0.4387; 0.8279 0.9146 0.4494; 0.6888 0.5138 0.6895; 0.8351 0.7596 0.6918; 0.6463 0.6573 0.9461; 0.8491 0.9197 0.9094"}}, "notes_on_the_results": {"doubts": ["In r²SCAN+rVV10 and r²SCAN the wurtzite phase's gap is under 0.6 eV, where a functional's error in the gap can weigh heavily on the responses."]}, "run_times": ["one phase's search with PET-MAD, and its r²SCAN+rVV10 relaxations in our DFT code, 2 runs (96 atoms): 102 to 320 s each on 8 vCPUs (AMD EPYC, Intel Xeon).", "r²SCAN+rVV10 relaxations and responses to fields and strains, for 1 phase, in our DFT code (96 atoms): 6,217 s on 16 vCPUs (Intel Xeon).", "the phases relaxed again in r²SCAN, in our DFT code, with steps from PET-MAD (96 atoms): 46 s on 8 vCPUs (AMD EPYC).", "r²SCAN relaxations and responses to fields and strains, for 1 phase, in our DFT code (96 atoms): 2,734 s on 16 vCPUs (AMD EPYC).", "the phases relaxed again in PBEsol, in our DFT code, with steps from PET-MAD (96 atoms): 152 s on 8 vCPUs (Intel Xeon).", "PBEsol relaxations and responses to fields and strains, for 1 phase, in our DFT code (96 atoms): 56 s on 16 vCPUs (AMD EPYC).", "the phases relaxed again in LDA, in our DFT code, with steps from PET-MAD (96 atoms): 131 s on 8 vCPUs (Intel Xeon).", "LDA relaxations and responses to fields and strains, for 1 phase, in our DFT code (96 atoms): 52 s on 16 vCPUs (Intel Xeon).", "HSE06 relaxations and responses to fields and strains, for 1 phase, in our DFT code (96 atoms): 11,794 s on 16 vCPUs (AMD EPYC)."]}